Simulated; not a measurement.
{"property": "core-level binding energies and their shifts (XPS)", "surface": "amorphous InGaZnO₄ with 6.9 OH per nm²", "species": "NF3 (nitrogen trifluoride), after a reaction on the surface. It is split into FNO (with O from the slab, with no bond to the surface), F (bonded to the surface's Ga and Zn) and F (bonded to the surface's Ga). Within the adsorbate 2 F–N bonds opened. Within the slab 1 Zn–O and 2 Ga–O bonds opened.", "structure_from": "r²SCAN+rVV10 in our DFT code relaxed it, after a search with a learned potential. That search was for the whole adsorbate and met this product on the way, so other products may lie lower, and the barrier to it wasn't calculated. In that functional it lies at -4.60 eV from the clean slab and the free adsorbate.", "series": ["Core levels of the products of the adsorption of fluorinating gases on amorphous InGaZnO₄ with 6.9 OH per nm², changing the gas", "Core levels of the products of the adsorption of the compounds MF3 on amorphous InGaZnO₄ with 6.9 OH per nm², changing the central atom M", "Core levels of the products of the adsorption of NF3 on hydroxylated amorphous oxides, changing the oxide"], "slab": "The slab was cut from a glass that the learned potential PET-MAD-S 1.6 quenched from the melt, and that r²SCAN+rVV10 relaxed to zero stress. Its lower part is held, and carries three split water molecules. That potential placed the water, and annealed the slab, and r²SCAN+rVV10 then chose among several forms. Here its cell has 55 O, 12 Zn, 12 In, 12 Ga, 14 H, N and 3 F in all, on 1.16 nm², which makes 0.86 of the added species per nm². This is one patch of 1.2 nm² of one glass, whose sites differ from each other and from other patches'. The clean face is metastable, as a rearranged form of a slab of 105 atoms lies about 0.4 eV lower in r²SCAN+rVV10.", "definition": "A binding energy is the energy that takes one electron out of that atom's core shell, with the other electrons relaxed and the nuclei held, as in the main line of an X-ray photoelectron spectrum (XPS). It counts from the clean face's vacuum level, with the substrate's own lines held where they are on the clean face, as spectra are aligned in practice. A measured spectrum counts from the sample's Fermi level, and so lies several eV lower, so it's the distances between the lines here, the substrate's included, that compare with one. A shift is this line less the other, so that a positive one is a higher binding energy. Its initial-state part is the change in the depth of the shell's Kohn–Sham level without a hole, and its final-state part is the rest, which is negative where the hole is better screened. Satellites, multiplets and vibrations are left out.", "method": "Plane-wave PAW DFT in VASP 6.6.1, in r²SCAN, HSE06 and PBEsol, all on that one structure, with a cutoff of 450 eV, real-space projectors, Gaussian smearing of 0.05 eV, the Γ point, and the Coulomb kernel cut off across the vacuum. The PAW files are O, Zn, In_d, Ga_d, H, N_GW and F. Each energy is the difference of two self-consistent total energies, with and without the hole (ΔSCF). The hole is spherical and has no spin, and the rest of the core is frozen. The runs have no spin. The electron leaves the slab. Our own classical correction turns the thin slab, with a hole in every cell, into a thick solid with one hole. It treats the hole as a charge in a layered dielectric (after Komsa and Pasquarello, Phys. Rev. Lett. 110, 095505, 2013), whose permittivity is the slab's own answer to a field in r²SCAN. With a hole the bands' fillings are held, with few or no empty bands, so VASP's warnings of too few bands and of their order are expected. The energy is minimised until a step gains under 3 meV, or for at most 16 steps (twice, if those still gain over 30), in PBEsol from the ground state's orbitals, and then in each other functional from the last one's. That aims at the state which grows out of the ground state, though where the hole pulls an empty level down, electrons can drift into it. Charges are Bader's, from critic2, and count the hole's own. They're only a rough guide to a shift, since a hole makes its atom's basin swell, and the border between two atoms of one element moves easily. So a species' gain of Bader electrons overstates what the hole draws from the slab, most of all where its atom is bonded to the surface. A bond here is a distance within about 0.4 Å of the sum of two covalent radii.", "scale": "The calculation gives only differences, so each functional is made to match one measured line of each element, which no shift depends on: F 1s at 694.31 eV in HF gas (as given by Beach, 1985); N 1s at 405.52 eV in NH3 gas (as given by Jana and Herbert, 2023); O 1s at 539.9 eV in H2O gas (as given by Ozaki et al., 2016); Zn 2p3/2 at 1021.8 eV from the Fermi level in zinc (as given by the X-Ray Data Booklet), with HSE06 made to match r²SCAN on ZnMe2 gas instead; Ga 2p3/2 at 1116.4 eV from the Fermi level in gallium (as given by the X-Ray Data Booklet), with HSE06 made to match r²SCAN on GaMe3 gas instead; In 3d5/2 at 443.9 eV from the Fermi level in indium (as given by the X-Ray Data Booklet), with HSE06 made to match r²SCAN on InMe3 gas instead. ", "known_errors": "Our lab check was on OH, water and small molecules on oxides, half of them on TiO₂. r²SCAN missed 14 measured shifts between two lines of one element in one sample by 0.30 eV on average, or 11% of their mean size (HSE06 by 0.31 eV and PBEsol by 0.29 eV), and by 1.1 at most, and had the right sign in 14 of the 14 of 0.2 eV or more. It missed 4 distances between lines of unlike elements by 0.34 eV on average, or 0.16% (HSE06 by 0.26 eV and PBEsol by 0.53 eV), and by 0.5 at most. That met our own marks. It had no case like this one, with such a species on this sort of substrate, so these values' errors may be larger. The scale of Zn, Ga and In is set in a metallic crystal, and carries over to other materials less well. On such scales r²SCAN's binding energies of gases were off from measurements by -0.1 to +0.1 eV for Sn, -1.2 to -0.3 eV for Ti, -1.1 to -0.3 eV for Cr, +0.3 to +0.4 eV for Fe and +0.2 to +0.9 eV for Co (at most 0.3%), and no other element was tested. A distance between such a line and another element's has that error too, and shifts between like compounds should be surer. On the molecules by which we chose the PAW files, r²SCAN's shifts differed on average from those of all-electron PySCF, whose whole core relaxes, by 0.03 eV for F (3%; 8 molecules; 0.01 eV in the final-state part alone), 0.04 eV for N (1%; 8 molecules; 0.02 eV in the final-state part alone), 0.03 eV for O (2%; 8 molecules; 0.05 eV in the final-state part alone), 0.14 eV for Zn (6%; 3 molecules; 0.29 eV in the final-state part alone), 0.04 eV for Ga (2%; 4 molecules; 0.29 eV in the final-state part alone) and 0.04 eV for In (2%; 3 molecules; 0.08 eV in the final-state part alone). In tests on a few insulators and semiconductors, a line moved by 0.03 eV on average and 0.16 at most with the holes twice as far apart, at the same coverage (21 holes, in PBEsol); by 0.03 eV on average and 0.10 at most with a thicker slab (9 holes, in PBEsol); by 0.01 eV on average and 0.08 at most with a finer k-mesh (15 holes, in PBEsol); by 0.03 eV on average and 0.13 at most with a cutoff of 600 eV and exact projectors (9 holes, in r²SCAN). Between our thin slabs of one compound, the distance of the substrate's own lines from each other varies by up to about 0.4 eV (0.7 in SrTiO₃). No shift of a surface species from a free molecule was checked against measurements, and such a one also has the error of the face's vacuum level. The lines are for this coverage, and include the field of the species in the other cells. In three PBEsol tests outside metals, a quarter of the coverage moved a line by 0.14 to 0.37 eV, or 14 to 27% of the species' change to the vacuum level. A line also depends on its structure: bonds 0.02 Å shorter moved one molecule's Hf 4f by 0.22 eV.", "substrate": {"about": "Its own lines are of a hole on one atom near the clean slab's middle, which is only 5 Å under its outermost atoms, moved by their initial-state shifts to the mean of that element's atoms there.", "binding_energy_eV": {"In 3d5/2": {"r²SCAN": 448.97, "HSE06": 449.05, "PBEsol": 448.82}, "Ga 2p3/2": {"r²SCAN": 1121.72, "HSE06": 1121.84, "PBEsol": 1121.49}, "Zn 2p3/2": {"r²SCAN": 1025.85, "HSE06": 1025.97, "PBEsol": 1025.75}, "O 1s": {"r²SCAN": 534.55, "HSE06": 534.54, "PBEsol": 534.64}}, "standard_deviation_of_those_atoms'_levels_in_r²SCAN_eV": {"In": 0.35, "Ga": 0.36, "Zn": 0.21, "O": 0.43}, "electronic_permittivity_in_the_slab's_middle_in_r²SCAN": 4.0, "change_of_the_vacuum_level_from_the_clean_face's_in_r²SCAN_eV": 0.27}, "lines": [{"line": "F 1s", "atom": "F1", "which_is": "F, bonded to Zn and Ga of the surface", "atoms_like_it_with_itself": 1, "bond_lengths_ang": {"surface Zn": [1.91], "surface Ga": [1.97]}, "height_over_the_clean_face's_outermost_heavy_atom_ang": -0.6, "binding_energy_eV": {"r²SCAN": 689.88, "HSE06": 689.83, "PBEsol": 689.8}, "shifts": [{"from": "free NF3's F bonded to N", "eV": {"r²SCAN": -4.92, "HSE06": -5.02, "PBEsol": -4.97}, "initial-state_part_in_r²SCAN_eV": -3.08, "final-state_part_in_r²SCAN_eV": -1.84}], "in_r²SCAN": {"bader_charge_without_and_with_the_hole_e": [-0.76, -0.02], "species'_gain_of_bader_electrons_with_the_hole": 0.27, "correction_for_the_hole's_images_already_included_eV": 2.73}}, {"line": "N 1s", "atom": "N2", "which_is": "N, bonded to O of the surface", "atoms_like_it_with_itself": 1, "bond_lengths_ang": {"surface O": [1.1]}, "height_over_the_clean_face's_outermost_heavy_atom_ang": 1.8, "binding_energy_eV": {"r²SCAN": null, "HSE06": null, "PBEsol": null}}, {"line": "F 1s", "atom": "F3", "which_is": "F, bonded to Ga of the surface", "atoms_like_it_with_itself": 1, "bond_lengths_ang": {"surface Ga": [1.8]}, "hydrogen_bonds": ["accepted from O, 2.09 Å from the H"], "height_over_the_clean_face's_outermost_heavy_atom_ang": 0.3, "binding_energy_eV": {"r²SCAN": 689.18, "HSE06": 689.16, "PBEsol": 689.13}, "shifts": [{"from": "free NF3's F bonded to N", "eV": {"r²SCAN": -5.62, "HSE06": -5.69, "PBEsol": -5.64}, "initial-state_part_in_r²SCAN_eV": -4.08, "final-state_part_in_r²SCAN_eV": -1.54}], "in_r²SCAN": {"bader_charge_without_and_with_the_hole_e": [-0.76, 0.01], "species'_gain_of_bader_electrons_with_the_hole": 0.25, "correction_for_the_hole's_images_already_included_eV": 2.86}}, {"line": "F 1s", "atom": "F4", "which_is": "F (which has no bond to the surface)", "atoms_like_it_with_itself": 1, "hydrogen_bonds": ["accepted from O, 1.63 Å from the H"], "height_over_the_clean_face's_outermost_heavy_atom_ang": 2.0, "rerun": "So r²SCAN and HSE06 were run again from r²SCAN's own ground state, which stops sooner, with less of that transfer, and those are the values here. Where a transfer is real, the first value may be the better one. PBEsol's correction for the images takes the new dipole too. At first r²SCAN gave 688.64 eV.", "doubt": "Its energy was slow to settle, probably as electrons drifted into a level that the hole pulls down. So every functional's value may include some or all of that transfer, and a measured line may be split, or lie higher. ", "binding_energy_eV": {"r²SCAN": 689.24, "HSE06": 689.1, "PBEsol": 689.25}, "shifts": [{"from": "free NF3's F bonded to N", "eV": {"r²SCAN": -5.56, "HSE06": -5.75, "PBEsol": -5.52}, "initial-state_part_in_r²SCAN_eV": -3.14, "final-state_part_in_r²SCAN_eV": -2.42}], "in_r²SCAN": {"bader_charge_without_and_with_the_hole_e": [-0.5, 0.06], "species'_gain_of_bader_electrons_with_the_hole": 0.36, "correction_for_the_hole's_images_already_included_eV": 3.11}}, {"line": "O 1s", "atom": "O5", "which_is": "surface O bonded to N of the species", "atoms_like_it_with_itself": 1, "bond_lengths_ang": {"species N": [1.1]}, "height_over_the_clean_face's_outermost_heavy_atom_ang": 2.3, "binding_energy_eV": {"r²SCAN": null, "HSE06": null, "PBEsol": null}}, {"line": "Zn 2p3/2", "atom": "Zn6", "which_is": "surface Zn bonded to 3 O, and to F of the species", "atoms_like_it_with_itself": 1, "bond_lengths_ang": {"O": [1.96, 1.96, 2.0], "species F": [1.91]}, "height_over_the_clean_face's_outermost_heavy_atom_ang": -1.4, "binding_energy_eV": {"r²SCAN": 1026.61, "HSE06": 1026.78, "PBEsol": 1026.46}, "shifts": [{"from": "the substrate's own line", "eV": {"r²SCAN": 0.77, "HSE06": 0.81, "PBEsol": 0.72}, "initial-state_part_in_r²SCAN_eV": 0.25, "final-state_part_in_r²SCAN_eV": 0.52}], "in_r²SCAN": {"bader_charge_without_and_with_the_hole_e": [1.34, 1.95], "correction_for_the_hole's_images_already_included_eV": 2.64}}, {"line": "Ga 2p3/2", "atom": "Ga7", "which_is": "surface Ga bonded to 3 O, and to F of the species", "atoms_like_it_with_itself": 1, "bond_lengths_ang": {"O": [1.82, 1.86, 1.87], "species F": [1.8]}, "height_over_the_clean_face's_outermost_heavy_atom_ang": -1.5, "binding_energy_eV": {"r²SCAN": 1122.49, "HSE06": 1122.66, "PBEsol": 1122.23}, "shifts": [{"from": "the substrate's own line", "eV": {"r²SCAN": 0.77, "HSE06": 0.82, "PBEsol": 0.74}, "initial-state_part_in_r²SCAN_eV": 0.2, "final-state_part_in_r²SCAN_eV": 0.57}], "in_r²SCAN": {"bader_charge_without_and_with_the_hole_e": [1.93, 2.34], "correction_for_the_hole's_images_already_included_eV": 2.64}}, {"line": "Ga 2p3/2", "atom": "Ga8", "which_is": "surface Ga bonded to 4 O, and to F of the species", "atoms_like_it_with_itself": 1, "bond_lengths_ang": {"O": [1.9, 1.9, 1.91, 1.94], "species F": [1.97]}, "height_over_the_clean_face's_outermost_heavy_atom_ang": -1.8, "binding_energy_eV": {"r²SCAN": 1122.65, "HSE06": 1122.83, "PBEsol": 1122.39}, "shifts": [{"from": "the substrate's own line", "eV": {"r²SCAN": 0.93, "HSE06": 0.99, "PBEsol": 0.9}, "initial-state_part_in_r²SCAN_eV": 0.42, "final-state_part_in_r²SCAN_eV": 0.51}], "in_r²SCAN": {"bader_charge_without_and_with_the_hole_e": [1.98, 2.37], "correction_for_the_hole's_images_already_included_eV": 2.59}}], "agreement_of_the_functionals": {"shifts_whose_sign_they_agree_on": 6, "shifts_whose_sign_they_disagree_on": 0, "their_mean_span": "0.11 eV, or 4% of the shifts' mean size"}, "clean_face's_top_atoms'_binding_energies_in_r²SCAN_eV": ["O bonded to H, Ga and In, 2.7 Å deep: 535.99", "O bonded to H, Ga and In, 0.3 Å deep: 537.20", "Ga bonded to 4 O, 2.0 Å deep: 1121.90", "Ga bonded to 4 O, 2.5 Å deep: 1122.23", "Zn bonded to 4 O, 1.8 Å deep: 1026.25", "O bonded to H and Ga, 0.0 Å deep: 536.09", "O bonded to H and Ga, 0.4 Å deep: 536.46", "O bonded to H and 2 Zn, 1.8 Å deep: 536.45", "O bonded to H, In and Zn, 0.5 Å deep: 535.83", "Ga bonded to 5 O, 1.8 Å deep: 1122.26"], "structure": {"about": "In Å, with z along the outward normal. The atoms with lines are numbered, and the rest of the species and the slab's nearest atoms follow.", "cell_ang": [[10.829, 0.0, 0.0], [0.318, 10.751, 0.0], [0.0, 0.0, 24.0]], "atoms": ["F1 0.00 0.00 0.00", "N2 -0.94 -1.01 2.36", "F3 -2.82 -0.09 0.84", "F4 0.52 -1.83 2.60", "O5 -0.90 -0.05 2.91", "Zn6 -0.66 1.59 -0.83", "Ga7 -2.91 -0.58 -0.89", "Ga8 0.39 -1.45 -1.27", "H 0.91 -2.30 1.08", "O -4.62 -1.18 -1.06", "O -2.34 0.99 -1.73", "O -1.53 -1.78 -1.29", "O 1.16 -2.45 0.15", "O 1.40 -0.15 -2.21", "O 1.19 -2.69 -2.48", "O 0.17 2.83 -2.11", "O -1.06 3.10 0.35", "H -3.99 1.64 0.70", "H -4.96 -0.94 -1.94", "H -1.93 3.04 0.77", "H 1.91 0.54 -1.72", "Zn -1.03 4.33 -1.16", "O -3.39 -0.98 -3.74", "O -4.10 2.51 0.29", "Ga -3.54 2.45 -1.42", "In 1.83 -4.15 -0.86", "Ga -2.14 -3.41 -1.94", "In 2.55 -1.29 -3.68", "Ga -0.30 2.63 -3.88", "Ga -3.44 0.87 -3.86", "O -2.77 3.98 -2.02", "O -0.83 -4.65 -1.51"]}, "run_times": ["the ground state of a slab in VASP, in PBEsol and then r²SCAN and then HSE06, with its answer to a field (109 atoms): 2,030 s on 16 vCPUs (AMD EPYC).", "a core hole of a slab in VASP, in PBEsol and then r²SCAN and then HSE06, 8 runs (109 atoms): 1,117 to 4,908 s each on 16 vCPUs (AMD EPYC, Intel Xeon).", "a core hole of a slab in VASP, in r²SCAN and then HSE06 (109 atoms): 1,786 s on 16 vCPUs (AMD EPYC)."]}